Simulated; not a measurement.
{"material": "amorphous Ti₀.₆Y₀.₄O₁.₈ on monolayer WS₂", "family": "amorphous insulators on monolayer channels", "design": {"channel": "WS2", "host": "Ti", "guest": "Y", "share": 0.4, "nitrogen": 0}, "what": "one periodic stack of amorphous Ti₀.₆Y₀.₄O₁.₈ and monolayer WS₂, with two interfaces", "formula": "Ti24W12Y16H8O76S24", "method": "A stack is periodic, with one perfect trigonal prismatic sheet of 12 formula units between the two faces of a film of the insulator. The film was melted and quenched alone by the learned potential PET-MAD, with every mass set to 25 u, and four hydrogens on each face, which extra anions balance (two H₂O in an oxide). Restraints kept it within 21 Å, the anions apart, and each hydrogen on an anion near its face. That potential, with D3's dispersion, laid the sheet on the film and set the stack's height. Then r²SCAN+rVV10 relaxed its atoms for up to about eight steps at Γ, and r²SCAN at one other k-point lined up the sheet and the film's middle by the potentials at their atoms. The insulator's edges are medians over 6 cells of the glass alone, which PET-MAD quenched and r²SCAN relaxed. They are from PBE0 with 1/ε∞ of exact exchange, in one snapshot of PET-MAD's zero-point and 300 K vibrations. The sheet is cut from the 2H crystal, as r²SCAN+rVV10 relaxes that. Its edges are the free sheet's in HSE06, each moved as spin–orbit coupling moves r²SCAN's. The code is our DFT code, but for the crystal, the spin–orbit shifts and the glass's ε∞, which are VASP's.", "check_against_measurements": {"summary": "This method failed its check, against 20 barriers for holes by photoemission on MoS₂ and WS₂ of one or more layers. A change of insulator was 1.31 eV off (root mean square), where 0.5 was allowed and predicting no change gives 1.28. The values were 1.0 eV off, and the worst, one each of TiO₂ and ZnO, 2.5 eV. Three changes of channel on silica were 0.95 eV off, against 0.57. Six conduction edges by internal photoemission were from 0.4 eV too low to 1.4 eV too high. These figures are from before hydrogen was tethered to the anions in the melt. The channel's gap, which the barrier for electrons subtracts, is unchecked, as are the density, the permittivity and the bonds.", "properties": {}}, "caveats": ["The barriers rest on the dipoles of the film's faces, which the potential and the assumed amount of hydrogen set, and the standard errors leave that out. The potential feels no long-range field, and nothing keeps a film unpolarised. So a stack's barriers are for the film's middle, between faces whose own can differ by 2 eV. An insulator that is grown on a sheet may meet it quite differently, and its screening of the sheet's gap isn't included.", "A stack has a gap if r²SCAN gives it over 0.3 eV at its one k-point. The others are averaged in, and the mean is unsound if they are the majority.", "By our own rule, a cell is partly crystallised if its cations' strongest Bragg peak is over half a perfect crystal's. Glassy ones have 0.15 to 0.4 of it, and some lie between.", "The hybrid's gaps of these glasses can miss those of real films by about 2 eV either way. Silica's is 9.9 eV against a measured 8.9 (Afanas'ev and Stesmans, 2000).", "The quick quench leaves defects in some films, such as molecules of water, or silicon with under four anions."], "this_stack": {"electron_barrier_ev": 1.125, "hole_barrier_ev": 1.873, "r2scan_gap_at_one_k_point_ev": 2.456}, "mean_of_all_stacks": {"electron_barrier_ev": 1.082, "hole_barrier_ev": 1.915, "percent_with_a_gap": 100.0}, "partly_crystallised": false, "strongest_bragg_peak_of_the_cations": 0.269, "closest_pair_across_without_hydrogen": {"atoms": "S–O", "angstrom": 3.04}, "hydrogens_on_no_anion": 0, "oxygens_with_two_or_more_hydrogens": 0, "quench_ps": 14.4, "structure_from_learned_potential": {"lattice_angstrom": [[10.97, 0.0, 0.0], [-5.485, 9.5, 0.0], [0.0, 0.0, 24.07]], "sites_fractional": [["W", 0.1617, 0.6847, 0.0537], ["S", 0.8289, 0.3522, 0.9888], ["S", 0.8288, 0.3517, 0.1183], ["W", 0.329, 0.0199, 0.0538], ["S", 0.9955, 0.6858, 0.9891], ["S", 0.9962, 0.6852, 0.119], ["W", 0.1621, 0.185, 0.0545], ["S", 0.8286, 0.8511, 0.9901], ["S", 0.8284, 0.8519, 0.1194], ["W", 0.3279, 0.5181, 0.0537], ["S", 0.9957, 0.1839, 0.9893], ["S", 0.9952, 0.1855, 0.1192], ["W", 0.4957, 0.852, 0.0529], ["S", 0.1621, 0.5184, 0.9885], ["S", 0.1618, 0.5186, 0.1181], ["W", 0.4954, 0.3518, 0.0547], ["S", 0.1616, 0.0187, 0.9894], ["S", 0.1624, 0.019, 0.1194], ["W", 0.6618, 0.6847, 0.0545], ["S", 0.3287, 0.3511, 0.9895], ["S", 0.3287, 0.3533, 0.1194], ["W", 0.8294, 0.0185, 0.0542], ["S", 0.4958, 0.6843, 0.9889], ["S", 0.4941, 0.6859, 0.1182], ["W", 0.662, 0.1856, 0.0536], ["S", 0.3283, 0.8521, 0.9886], ["S", 0.3303, 0.8538, 0.1172], ["W", 0.829, 0.5188, 0.0541], ["S", 0.4956, 0.1864, 0.9891], ["S", 0.496, 0.1852, 0.1191], ["W", 0.9959, 0.8519, 0.0546], ["S", 0.6616, 0.5184, 0.9897], ["S", 0.6623, 0.5188, 0.1194], ["W", 0.9955, 0.3515, 0.0536], ["S", 0.6634, 0.0191, 0.9887], ["S", 0.6617, 0.0185, 0.1176], ["O", 0.5837, 0.673, 0.2468], ["Ti", 0.7636, 0.4361, 0.5953], ["O", 0.5135, 0.7383, 0.5844], ["O", 0.279, 0.9868, 0.6734], ["Y", 0.616, 0.3087, 0.4115], ["O", 0.9556, 0.5199, 0.5859], ["O", 0.7951, 0.5233, 0.3906], ["Y", 0.4503, 0.7868, 0.4993], ["O", 0.792, 0.2531, 0.4464], ["Y", 0.0445, 0.8642, 0.6473], ["O", 0.7285, 0.3008, 0.33], ["O", 0.2017, 0.7016, 0.2154], ["Ti", 0.0059, 0.4937, 0.6631], ["O", 0.0911, 0.2681, 0.553], ["O", 0.4662, 0.3802, 0.4457], ["Ti", 0.4457, 0.0035, 0.6385], ["O", 0.9705, 0.6484, 0.7984], ["O", 0.2732, 0.399, 0.3555], ["Ti", 0.2169, 0.4315, 0.5272], ["O", 0.4186, 0.9546, 0.5668], ["O", 0.7985, 0.7796, 0.3748], ["O", 0.0334, 0.4909, 0.3433], ["O", 0.1022, 0.513, 0.8492], ["O", 0.328, 0.2792, 0.6667], ["Y", 0.1693, 0.7007, 0.3962], ["O", 0.2346, 0.3951, 0.456], ["Ti", 0.7563, 0.8707, 0.7378], ["O", 0.0555, 0.6659, 0.6864], ["Ti", 0.1363, 0.5634, 0.2697], ["O", 0.2433, 0.1176, 0.7902], ["O", 0.2482, 0.8099, 0.7893], ["O", 0.8303, 0.6585, 0.6393], ["O", 0.7955, 0.077, 0.5481], ["O", 0.2577, 0.6221, 0.5521], ["O", 0.4708, 0.0489, 0.2861], ["O", 0.1656, 0.4876, 0.6429], ["O", 0.2846, 0.7311, 0.3121], ["O", 0.39, 0.4255, 0.7837], ["O", 0.0849, 0.5304, 0.4618], ["O", 0.4238, 0.57, 0.6699], ["O", 0.3747, 0.2612, 0.2522], ["Ti", 0.7191, 0.6984, 0.3028], ["O", 0.7409, 0.554, 0.2849], ["Y", 0.0354, 0.0311, 0.5255], ["O", 0.9729, 0.4324, 0.7405], ["O", 0.0217, 0.7178, 0.3267], ["Y", 0.4103, 0.1806, 0.7282], ["O", 0.3758, 0.8073, 0.6692], ["Y", 0.1196, 0.2628, 0.653], ["O", 0.5106, 0.8667, 0.23], ["O", 0.8537, 0.8567, 0.48], ["Ti", 0.3382, 0.8496, 0.2539], ["O", 0.3116, 0.1431, 0.5609], ["O", 0.5158, 0.2081, 0.6434], ["O", 0.6454, 0.6405, 0.7296], ["O", 0.7307, 0.556, 0.4935], ["Ti", 0.4451, 0.591, 0.7465], ["Ti", 0.2121, 0.2683, 0.7983], ["O", 0.5125, 0.139, 0.478], ["O", 0.3732, 0.429, 0.5563], ["O", 0.2084, 0.0523, 0.4666], ["Ti", 0.0509, 0.879, 0.2951], ["O", 0.6397, 0.052, 0.6474], ["O", 0.7382, 0.8785, 0.6631], ["Ti", 0.406, 0.5414, 0.4042], ["Ti", 0.8045, 0.0563, 0.6212], ["O", 0.2084, 0.4631, 0.2486], ["Y", 0.0862, 0.6809, 0.5247], ["O", 0.0117, 0.7356, 0.4465], ["Ti", 0.5405, 0.4938, 0.505], ["O", 0.2849, 0.8442, 0.474], ["Y", 0.0158, 0.3473, 0.4137], ["O", 0.0047, 0.9349, 0.8715], ["O", 0.9049, 0.2298, 0.6549], ["O", 0.1371, 0.2807, 0.8659], ["O", 0.2177, 0.9368, 0.2537], ["O", 0.791, 0.402, 0.6676], ["O", 0.6283, 0.9688, 0.4654], ["O", 0.5376, 0.5898, 0.3485], ["O", 0.7225, 0.0339, 0.3388], ["Ti", 0.839, 0.7036, 0.4414], ["O", 0.4213, 0.2057, 0.3615], ["Ti", 0.857, 0.5024, 0.3245], ["O", 0.5283, 0.6356, 0.4739], ["Y", 0.6374, 0.6612, 0.6321], ["Ti", 0.6693, 0.1262, 0.2956], ["Y", 0.8173, 0.5833, 0.729], ["O", 0.5016, 0.0331, 0.7412], ["O", 0.1539, 0.0465, 0.3331], ["Ti", 0.3503, 0.658, 0.6246], ["O", 0.7962, 0.0404, 0.7555], ["Ti", 0.3338, 0.0226, 0.5053], ["O", 0.361, 0.675, 0.4128], ["Ti", 0.3433, 0.121, 0.2953], ["Ti", 0.1003, 0.5891, 0.7845], ["O", 0.2888, 0.616, 0.7545], ["Y", 0.7919, 0.9649, 0.4127], ["Ti", 0.692, 0.1429, 0.5026], ["O", 0.7106, 0.2828, 0.5552], ["O", 0.5467, 0.793, 0.7661], ["O", 0.9383, 0.4838, 0.2458], ["O", 0.6468, 0.3389, 0.762], ["Y", 0.7483, 0.2008, 0.7218], ["Y", 0.0835, 0.8842, 0.8033], ["O", 0.5959, 0.4557, 0.5847], ["O", 0.8839, 0.844, 0.2682], ["O", 0.0028, 0.1382, 0.4273], ["Ti", 0.4205, 0.2836, 0.6049], ["O", 0.9232, 0.8493, 0.7385], ["O", 0.9866, 0.0362, 0.619], ["Y", 0.2329, 0.2045, 0.4048], ["O", 0.0897, 0.8683, 0.5602], ["O", 0.1069, 0.2546, 0.7433], ["O", 0.7686, 0.175, 0.2312], ["Ti", 0.4007, 0.8376, 0.749], ["Y", 0.3929, 0.4594, 0.2764], ["H", 0.832, 0.2738, 0.2232], ["H", 0.5653, 0.926, 0.1992], ["H", 0.5621, 0.7491, 0.2389], ["H", 0.9229, 0.5297, 0.2146], ["H", 0.6419, 0.3415, 0.8019], ["H", 0.1084, 0.4295, 0.8592], ["H", 0.0679, 0.1937, 0.8832], ["H", 0.9464, 0.8934, 0.9035]]}, "structure_after_r2scan": {"lattice_angstrom": [[10.97, 0.0, 0.0], [-5.485, 9.5, 0.0], [0.0, 0.0, 24.07]], "sites_fractional": [["W", 0.1472, 0.7018, 0.0445], ["S", 0.8139, 0.369, 0.9791], ["S", 0.8134, 0.3686, 0.1096], ["W", 0.3138, 0.0357, 0.0439], ["S", 0.9807, 0.7022, 0.9792], ["S", 0.9808, 0.702, 0.1099], ["W", 0.1467, 0.202, 0.0442], ["S", 0.8137, 0.8687, 0.9792], ["S", 0.8133, 0.8682, 0.1098], ["W", 0.3135, 0.5349, 0.0442], ["S", 0.9795, 0.2015, 0.9795], ["S", 0.9805, 0.202, 0.1099], ["W", 0.4802, 0.8684, 0.0439], ["S", 0.1469, 0.5351, 0.9794], ["S", 0.147, 0.5347, 0.1094], ["W", 0.4804, 0.3687, 0.0444], ["S", 0.1463, 0.0351, 0.9788], ["S", 0.1474, 0.0356, 0.1094], ["W", 0.6468, 0.7017, 0.0443], ["S", 0.3135, 0.3682, 0.979], ["S", 0.3136, 0.3686, 0.1097], ["W", 0.8138, 0.0353, 0.0446], ["S", 0.4801, 0.7014, 0.9788], ["S", 0.4798, 0.7015, 0.1092], ["W", 0.6468, 0.2021, 0.0442], ["S", 0.3132, 0.8682, 0.9788], ["S", 0.3146, 0.8698, 0.109], ["W", 0.8138, 0.5356, 0.0444], ["S", 0.4806, 0.2025, 0.9789], ["S", 0.4801, 0.2016, 0.1096], ["W", 0.9804, 0.8686, 0.0445], ["S", 0.6471, 0.5352, 0.9791], ["S", 0.6469, 0.5355, 0.1097], ["W", 0.9803, 0.3685, 0.0444], ["S", 0.6475, 0.0356, 0.979], ["S", 0.6464, 0.0351, 0.1089], ["O", 0.5887, 0.6719, 0.2515], ["Ti", 0.7796, 0.4518, 0.5936], ["O", 0.5284, 0.7394, 0.5893], ["O", 0.2879, 0.9787, 0.6766], ["Y", 0.6186, 0.3, 0.4188], ["O", 0.9697, 0.512, 0.5853], ["O", 0.7955, 0.5169, 0.3979], ["Y", 0.4604, 0.7863, 0.5034], ["O", 0.7979, 0.2519, 0.4542], ["Y", 0.0578, 0.8625, 0.6483], ["O", 0.7369, 0.2984, 0.3373], ["O", 0.1993, 0.6974, 0.2175], ["Ti", 0.0147, 0.4852, 0.6623], ["O", 0.0964, 0.2677, 0.5541], ["O", 0.4753, 0.3793, 0.4521], ["Ti", 0.4537, 0.9899, 0.6435], ["O", 0.9743, 0.639, 0.7998], ["O", 0.2848, 0.397, 0.3594], ["Ti", 0.2193, 0.4345, 0.5289], ["O", 0.4298, 0.9482, 0.5715], ["O", 0.8032, 0.7739, 0.3811], ["O", 0.0393, 0.489, 0.3482], ["O", 0.1058, 0.5046, 0.8496], ["O", 0.3415, 0.2664, 0.6741], ["Y", 0.1793, 0.6993, 0.4001], ["O", 0.2401, 0.3927, 0.4583], ["Ti", 0.7701, 0.8762, 0.7511], ["O", 0.0662, 0.6587, 0.6853], ["Ti", 0.1397, 0.561, 0.2728], ["O", 0.2345, 0.1002, 0.7974], ["O", 0.2461, 0.8009, 0.7886], ["O", 0.8434, 0.6545, 0.6336], ["O", 0.8004, 0.0739, 0.5541], ["O", 0.2688, 0.6275, 0.5561], ["O", 0.4787, 0.0436, 0.2888], ["O", 0.1766, 0.4808, 0.6443], ["O", 0.2885, 0.7278, 0.3139], ["O", 0.3905, 0.4134, 0.7883], ["O", 0.0976, 0.5296, 0.4663], ["O", 0.4335, 0.5631, 0.6743], ["O", 0.3841, 0.2607, 0.2588], ["Ti", 0.7251, 0.6969, 0.3085], ["O", 0.747, 0.552, 0.2913], ["Y", 0.0398, 0.0349, 0.5263], ["O", 0.9797, 0.4297, 0.741], ["O", 0.027, 0.7147, 0.3322], ["Y", 0.4095, 0.1578, 0.7374], ["O", 0.3847, 0.7974, 0.6738], ["Y", 0.1393, 0.2601, 0.6502], ["O", 0.5031, 0.857, 0.2237], ["O", 0.8602, 0.8529, 0.4859], ["Ti", 0.3394, 0.8449, 0.2546], ["O", 0.3422, 0.1556, 0.5658], ["O", 0.5354, 0.194, 0.6579], ["O", 0.6539, 0.6262, 0.7327], ["O", 0.7401, 0.5548, 0.5058], ["Ti", 0.4609, 0.5816, 0.7505], ["Ti", 0.2098, 0.2571, 0.7983], ["O", 0.5152, 0.1284, 0.4833], ["O", 0.3765, 0.4418, 0.5592], ["O", 0.2178, 0.0576, 0.4723], ["Ti", 0.0574, 0.8758, 0.2996], ["O", 0.6476, 0.0379, 0.6518], ["O", 0.7601, 0.879, 0.6725], ["Ti", 0.4157, 0.5385, 0.4097], ["Ti", 0.8165, 0.0493, 0.627], ["O", 0.2153, 0.4635, 0.2519], ["Y", 0.0985, 0.6821, 0.5279], ["O", 0.015, 0.7292, 0.4509], ["Ti", 0.5432, 0.4909, 0.5126], ["O", 0.2922, 0.8409, 0.4769], ["Y", 0.0175, 0.3433, 0.4191], ["O", 0.8626, 0.8662, 0.8249], ["O", 0.9176, 0.2242, 0.6585], ["O", 0.1057, 0.2536, 0.8607], ["O", 0.2243, 0.9357, 0.2573], ["O", 0.8022, 0.4037, 0.6658], ["O", 0.6371, 0.9681, 0.47], ["O", 0.5457, 0.5884, 0.3532], ["O", 0.7258, 0.0295, 0.3438], ["Ti", 0.8416, 0.6966, 0.4484], ["O", 0.4275, 0.1971, 0.3674], ["Ti", 0.8627, 0.5017, 0.3316], ["O", 0.542, 0.6356, 0.4773], ["Y", 0.6527, 0.667, 0.6386], ["Ti", 0.6757, 0.127, 0.3019], ["Y", 0.8299, 0.5771, 0.7284], ["O", 0.5075, 0.0182, 0.7476], ["O", 0.1623, 0.0412, 0.3383], ["Ti", 0.3622, 0.6507, 0.6273], ["O", 0.7992, 0.0446, 0.7608], ["Ti", 0.3314, 0.0144, 0.5122], ["O", 0.3699, 0.672, 0.4171], ["Ti", 0.352, 0.1172, 0.3], ["Ti", 0.1087, 0.5835, 0.7848], ["O", 0.3015, 0.6104, 0.7603], ["Y", 0.7956, 0.9589, 0.4177], ["Ti", 0.6941, 0.1392, 0.5095], ["O", 0.7066, 0.2858, 0.5593], ["O", 0.5604, 0.785, 0.7703], ["O", 0.938, 0.4785, 0.2518], ["O", 0.6522, 0.331, 0.7636], ["Y", 0.7473, 0.1994, 0.7202], ["Y", 0.0673, 0.8673, 0.8034], ["O", 0.5959, 0.4528, 0.5938], ["O", 0.8904, 0.8437, 0.2746], ["O", 0.0079, 0.1336, 0.4329], ["Ti", 0.4501, 0.2724, 0.6168], ["O", 0.9472, 0.8364, 0.7315], ["O", 0.0016, 0.0336, 0.6192], ["Y", 0.2394, 0.2027, 0.4083], ["O", 0.1277, 0.8841, 0.5602], ["O", 0.1134, 0.2394, 0.7405], ["O", 0.7659, 0.1645, 0.2351], ["Ti", 0.4054, 0.8239, 0.7533], ["Y", 0.3996, 0.4591, 0.2808], ["H", 0.8291, 0.2629, 0.2262], ["H", 0.5778, 0.9414, 0.2066], ["H", 0.5671, 0.7452, 0.2392], ["H", 0.9168, 0.5209, 0.2209], ["H", 0.6566, 0.3414, 0.8035], ["H", 0.1124, 0.4212, 0.8592], ["H", 0.0053, 0.1902, 0.8593], ["H", 0.8319, 0.8898, 0.8586]]}, "definitions": "The barrier for holes is the channel's valence edge less the insulator's, and that for electrons is the insulator's conduction edge less the channel's. By our own rule, the glass's valence edge passes over one filled level for every 20 anions, which in oxides usually puts it 0.2 to 0.7 eV under the highest, and with nitrogen can put it further. Its conduction edge passes over up to as many empty levels that are spread over fewer than ten atoms.", "run_times": ["r²SCAN and HSE06 on the channel in our DFT code, 2 runs (3 to 12 atoms): 22 to 28 s each on 16 vCPUs (AMD EPYC, Intel Xeon).", "melt, quench and vibrations of the glass with PET-MAD, 6 runs (98 atoms): 1,936 to 2,183 s each on 4 vCPUs (AMD EPYC).", "r²SCAN relaxation of the glass in our DFT code, 6 runs (98 atoms): 217 to 572 s each on 16 vCPUs (AMD EPYC, Intel Xeon).", "levels of the glass in our DFT code, once with HSE06 and twice with dielectric-dependent PBE0, 6 runs (98 atoms): 278 to 451 s each on 16 vCPUs (AMD EPYC).", "melt and quench of the film with PET-MAD, 16 runs (124 atoms): 1,839 to 3,782 s each on 4 vCPUs (AMD EPYC).", "relaxation of the sheet on the film with PET-MAD and D3, 16 runs (160 atoms): 332 to 733 s each on 4 vCPUs (AMD EPYC, Intel Xeon).", "r²SCAN+rVV10 relaxation of the stack in our DFT code, 16 runs (160 atoms): 65 to 120 s each on 16 vCPUs (AMD EPYC, Intel Xeon)."]}